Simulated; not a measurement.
{"formula": "K2Zn5P4", "space_group": "Cmcm", "property": "orbital make-up of the electronic states", "method": {"name": "r²SCAN, with Löwdin's projections of the states", "program": "our DFT code", "known_error": "In our tests on 61 crystals, our DFT code and VASP agreed within 0.05 eV on a centre and 1 point on a share nine times in ten, but another choice of orbitals often changes a share by 10 to 60% of itself, and typically moves a centre by 0.1 eV, or by 0.3 for an early metal's d and 0.7 for a metal's p."}, "notes": ["Our DFT code projects the states on free atoms' orbitals, made orthogonal by Löwdin's method, and our own script averages over energy, so counts and shares are approximate.", "A shell's centre is the mean energy of the middle 80% of its filled states, over all its element's atoms, and its marks are the means around their 10% and 90% points. Its count includes its share of the bonds, so a formally empty shell has one too.", "In our tests against measurement (in arXiv:1505.05245 and arXiv:2007.11150), r²SCAN put the d states of Zn and Cd 1.6 to 3.2 eV too high.", "Energies are from the valence-band top, and states are counted down to −17 eV. A shell may have gaps between its marks, so its centre is a mean and needn't be a level. Weight in a distant band can pull a mark far out, and the centre too.", "The shares of the highest filled and the lowest empty state are means over any states that are degenerate with them. Those within 0.3 eV can differ, since a flatter band nearby can outweigh that state.", "The remaining notes are on the crystal's structure and ground state.", "The gap in r²SCAN is typically 20 to 30% too narrow, by our tests."], "caution": "Some of these results are doubtful; see the notes after them.", "values": {"filled_shells": {"K 3p": {"electrons_per_atom": 6.0, "centre_eV": -14.54, "lower_mark_eV": -14.8, "upper_mark_eV": -14.4}, "Zn 3d": {"electrons_per_atom": 10.0, "centre_eV": -7.2, "lower_mark_eV": -7.6, "upper_mark_eV": -6.7}, "P 3p": {"electrons_per_atom": 4.7, "centre_eV": -2.66, "lower_mark_eV": -6.2, "upper_mark_eV": -0.8}}, "shares_within_0.3_eV_of_the_valence_band_top_percent": {"P 3p": 89, "Zn 3d": 5, "the rest": 6}, "shares_within_0.3_eV_of_the_conduction_band_bottom_percent": {"P 3p": 10, "Zn 3d": 1, "the rest": 89}, "shares_of_the_highest_filled_state_percent": {"P 3p": 90, "Zn 3d": 6, "the rest": 4}, "shares_of_the_lowest_empty_state_percent": {"P 3p": 2, "Zn 3d": 1, "the rest": 98}}, "structure": {"cell": {"a": 11.178, "b": 6.822, "c": 11.243}, "sites": [["K", "8e", 0.2135, 0, 0], ["Zn", "4c", 0, 0.012, 0.25], ["Zn", "8f", 0, 0.3431, 0.6065], ["Zn", "8g", 0.1461, 0.3857, 0.25], ["P", "8f", 0, 0.2807, 0.0998], ["P", "8g", 0.1565, 0.7587, 0.25]], "relaxed_in": "r²SCAN", "starting_structure": "a guess, made by putting other elements into another crystal's structure, and relaxing or resizing it with learned potentials"}, "ground_state": {"method": "r²SCAN", "program": "our DFT code", "energy_above_hull_meV_per_atom": 0, "magnetic_order": "none"}, "notes_on_the_results": {"notes": ["The highest energy at which K 3p holds most of the states is −14.33 eV, and the next band begins 2.00 eV above that.", "The rest of the states lies in shells that aren't named, such as most elements' outer s, or in no orbital, as between the atoms. At the conduction-band bottom it is so large that the named shells are a poor description. Most metals' empty p shells aren't projected on, so their neighbours' counts and shares take in part of that weight."]}, "run_times": {"this_property": ["Our DFT code, r²SCAN single point with density of states (22 atoms, 75 k-points, 500-point k-mesh for the density of states): 51 s on 16 vCPUs (Intel Xeon)."]}}